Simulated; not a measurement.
{"film": "amorphous Al₃O₃N", "guest": "Co", "charge": "0", "method": "Plane-wave PAW DFT in our DFT code, at Γ, in fixed periodic cells with one added atom of the guest. Many starts were proposed by a learned potential, and r²SCAN found every structure here, with a cutoff of 330 eV, coarse grids and a held total spin. Energies are single points at those structures, with a free spin and the program's search for lower electronic states, in r²SCAN, r²SCAN+rVV10 and PBEsol at 570 eV, and in HSE06 and DD-PBE0 at 510 eV. (The cutoffs are smooth, and the program's warnings quote their upper ends, 10% higher.) Another method may prefer another site, spin or path than r²SCAN's. DD-PBE0 is PBE0 with 1/ε∞ of exact exchange, here 0.31. A full shell with a wide gap was tested for a magnetic state only in r²SCAN. There is no spin–orbit coupling, and no thermal or zero-point term. A cell's highest filled and lowest empty Kohn–Sham levels are given where they lie at the guest, shifted for its images, which can put them outside the gap.", "cells": "The film is modelled by 6 periodic cells, with no surface, which were chosen from 12 for a low energy and a wide gap. First the learned potential PET-MAD-S 1.6 quenched them from the melt at a median rate of about 60 K/ps, with springs to keep hot anions from pairing. r²SCAN, in an earlier build of our DFT code, then aged each by keeping whichever of over 100 local disturbances lowered it, and r²SCAN+rVV10 relaxed it to zero stress. This record uses 2 of them.", "check_against_measurements": "This film and charge haven't been checked. In the method's main check, which it missed, singly charged ions' barriers in SiO₂ and As₂Se₃ were about a quarter too low. Six looser comparisons were from 56% too low to 31% too high, and four disputed or doubtful measurements were missed by factors of 2 to 9.", "known_errors": "Cells' barriers scatter by a median 21% of their mean. A missed chain leaves a barrier too high, and a missed site too low. Searched twice as hard from another seed, 11 barriers under 2.8 eV moved by a mean of 7% (37% at worst). Higher ones are usually too high: 11 moved by a mean of 12% (39% at worst), mostly downwards. The RPA, at r²SCAN's structures, differed from 113 full shells' barriers by a mean of 4%, and VASP's r²SCAN from 14 barriers by 1%. In cells four times as large, 9 barriers at charge +1 moved by a mean of 1.4%, and 3 other saddles weren't found again. Real films have rarer and deeper traps, and other defects, than a few small cells do.", "film_alone": {"atoms_in_a_cell": {"Al": 48, "N": 16, "O": 48}, "density_g_per_cm3": 3.19, "r²SCAN_permittivity_at_Γ_as_a_median_of_three_cells": {"static": 8.93, "optical": 3.19}, "gap_at_Γ_eV": {"r²SCAN": 3.8, "r²SCAN+rVV10": 3.74, "PBEsol": 3.14, "HSE06": 4.7, "DD-PBE0": 5.99}}, "definitions": "A cell's barrier is the highest top on the lowest chain of hops found that takes the guest from its lowest site to a site at least 10 Å away, and counts from the lowest site. The search, in r²SCAN, pulled the guest from the low sites in many directions, ran elastic bands between some of them, converged the saddles that mattered, and relaxed to both sides of each. The other methods were run only at the first site and r²SCAN's one or two highest tops, so they can miss their own highest. It's that atom's own barrier, with no field and no other defect. The charge is the whole cell's, and the barrier has no correction for its images. The film's strain energy is that of its atoms as they stand, with the guest taken away, over the untouched film. Its lasting change compares the last site with the first, each emptied and relaxed. Two of the film's atoms count as bonded up to 0.33 Å over their covalent radii's sum, unless both are Si, Ge, B or P and they share two or more N, O or C neighbours. A bond is listed as broken or made only if their distance also changes by over 0.5 Å, and a metal's contacts with metals, Si or Ge aren't listed.", "this_charge's_mean_energy_over_the_stablest_at_mid-gap_eV": {"r²SCAN": 1.06, "HSE06": 1.54}, "mean_barrier_eV": {"r²SCAN": 1.96, "r²SCAN+rVV10": 1.99, "PBEsol": 2.01, "HSE06": 1.86, "DD-PBE0": 1.86}, "methods_spread_percent_of_r²SCAN's": 8, "methods_agree_on_the_cells'_order": true, "rates": {"about": "log₁₀ of the rate a second of such a move, from each method's mean barrier, with an assumed prefactor of 10¹³ a second, no field, and the film and the charge unchanged. An error of 0.2 eV is 1.5 powers of ten at 400 °C.", "100 °C": {"r²SCAN": -13.5, "r²SCAN+rVV10": -13.9, "PBEsol": -14.1, "HSE06": -12.1, "DD-PBE0": -12.1, "r²SCAN's_slowest_and_fastest_cells": [-19.0, -8.0]}, "400 °C": {"r²SCAN": -1.7, "r²SCAN+rVV10": -1.9, "PBEsol": -2.0, "HSE06": -0.9, "DD-PBE0": -0.9, "r²SCAN's_slowest_and_fastest_cells": [-4.8, 1.3]}}, "by_cell": {"cell 1": {"search": "6 paths that a learned potential proposed, 254 pulls and 10 bands met 109 sites and 22 converged saddles, in 7,424 force calls, of which the last 3,801 gained little or nothing.", "barrier_eV": {"r²SCAN": 2.37, "r²SCAN+rVV10": 2.4, "PBEsol": 2.34, "HSE06": 2.24, "DD-PBE0": 2.2}, "r²SCAN": {"lowest_site": {"film's_bonds_changed": {"broken": {"Al–N": 1, "Al–O": 1}}, "neighbours_Å": "O 1.85, N 1.89, Al 2.21", "guest's_Bader_charge_e": -0.04, "cell's_moment_μB": 1.0, "guest's_Hirshfeld_moment_μB": 1.12, "highest_filled_level": {"over_the_film's_valence_edge_eV": 2.4, "share_on_the_guest": 0.85}, "film's_strain_energy_eV": 2.18, "atoms_within_3.6_Å_of_the_guest_xyz": "O -0.82 -1.17 -1.16; N 0.77 1.39 1.02; Al 1.69 0.85 -1.14; O -0.39 -1.67 1.98; O -1.91 0.59 1.77; Al 0.48 -1.26 -2.36; Al -0.49 1.50 2.45; Al 0.77 2.97 0.06; O 2.02 -0.42 -2.41; Al -2.15 -1.22 2.01; N 1.18 2.51 -1.70; Al -2.39 -1.96 -1.17; Al 2.17 1.54 2.15; O 3.42 0.71 -0.62; Al 1.01 -1.30 3.14; Al 0.34 -3.21 1.48; O -0.86 3.43 -0.40; Al -0.63 2.79 -2.16"}, "highest_top": {"distance_from_the_lowest_site_Å": 6.1, "film's_bonds_changed_since_then": {"broken": {"Al–O": 2}, "made": {"Al–N": 1, "Al–O": 1}}, "neighbours_Å": "O 1.95, Al 2.19, O 2.23, O 2.37, Al 2.42, N 2.53", "guest's_Bader_charge_e": 0.0, "cell's_moment_μB": 1.0, "guest's_Hirshfeld_moment_μB": 1.23, "highest_filled_level": {"over_the_film's_valence_edge_eV": 2.43, "share_on_the_guest": 0.85}, "film's_strain_energy_eV": 2.08}, "hops": [{"neighbours_at_the_top_Å": "N 1.96, O 2.18, N 2.27, Al 2.28, Al 2.43", "next_site_eV": 1.07, "neighbours_there_Å": "N 1.82, O 1.96, Al 2.27, Al 2.36", "guest_moves_Å": 3.7, "film's_largest_move_Å": 0.9, "lesser_sites_passed": 4}, {"top_eV": 1.71, "neighbours_at_the_top_Å": "N 1.92, N 2.17, O 2.22, Al 2.31, Al 2.35", "next_site_eV": 1.22, "neighbours_there_Å": "N 1.90, N 2.11, O 2.37, Al 2.38, Al 2.38, Al 2.42, O 2.46", "guest_moves_Å": 1.2, "film's_largest_move_Å": 0.8}, {"top_eV": 1.53, "neighbours_at_the_top_Å": "N 1.95, O 2.16, N 2.16, O 2.41, Al 2.44, Al 2.45, Al 2.50", "next_site_eV": 1.23, "neighbours_there_Å": "N 2.00, O 2.12, N 2.14, O 2.34, Al 2.44, Al 2.50", "guest_moves_Å": 0.3, "film's_largest_move_Å": 0.9}, {"top_eV": 2.03, "neighbours_at_the_top_Å": "O 1.92, N 2.03, Al 2.41, Al 2.60", "next_site_eV": 0.67, "neighbours_there_Å": "O 1.80, O 1.85, Al 2.31, O 2.42", "guest_moves_Å": 4.1, "film's_largest_move_Å": 1.0, "lesser_sites_passed": 1}, {"top_eV": 2.37, "neighbours_at_the_top_Å": "O 1.95, Al 2.19, O 2.23, O 2.37, Al 2.42, N 2.53", "next_site_eV": 0.93, "neighbours_there_Å": "O 1.82, O 1.85, Al 2.34", "guest_moves_Å": 3.1, "film's_largest_move_Å": 1.2, "lesser_sites_passed": 2}, {"top_eV": 1.87, "top_is": "the highest point of a pull or a band, as no saddle converged", "neighbours_at_the_top_Å": "O 1.86, O 2.17, N 2.23, O 2.28, Al 2.38, Al 2.44", "next_site_eV": 0.64, "neighbours_there_Å": "O 1.90, N 1.98, Al 2.23, O 2.25", "guest_moves_Å": 3.1, "film's_largest_move_Å": 0.8}], "film's_bonds_changed_at_the_end": {"broken": {"Al–O": 4}, "made": {"Al–O": 2}}, "lasting_change_in_the_film_eV": 0.83}}, "cell 2": {"search": "7 paths that a learned potential proposed, 282 pulls and 19 bands met 95 sites and 25 converged saddles, in 8,204 force calls, of which the last 3,640 gained little or nothing.", "barrier_eV": {"r²SCAN+rVV10": 1.58, "PBEsol": 1.67, "HSE06": 1.48, "DD-PBE0": 1.51}, "r²SCAN": {"lowest_site": {"film's_bonds_changed": {"broken": {"Al–O": 5, "Al–N": 1}, "made": {"Al–O": 5}}, "neighbours_Å": "O 1.92, N 1.93, Al 2.35", "guest's_Bader_charge_e": -0.09, "cell's_moment_μB": 1.0, "guest's_Hirshfeld_moment_μB": 1.21, "highest_filled_level": {"over_the_film's_valence_edge_eV": 1.95, "share_on_the_guest": 0.83}, "film's_strain_energy_eV": 2.32, "atoms_within_3.6_Å_of_the_guest_xyz": "O -1.76 0.12 0.75; N 1.14 -0.86 -1.30; Al 1.27 -0.41 1.93; Al -0.11 -2.21 -1.09; Al 0.78 0.52 -2.55; Al -2.71 -1.03 -0.28; O -1.73 -1.63 -1.74; Al -1.64 0.11 2.52; O -0.91 -3.02 0.36; N 0.37 2.28 -2.20; O 1.31 2.92 0.28; O -0.03 -0.10 3.25; O 1.41 -2.17 2.14; N 2.98 0.48 1.60; Al 2.44 2.24 1.41"}, "highest_top": {"distance_from_the_lowest_site_Å": 6.6, "film's_bonds_changed_since_then": {"broken": {"Al–O": 7}, "made": {"Al–O": 5, "Al–N": 1}}, "neighbours_Å": "O 1.96, O 2.07, O 2.17, Al 2.39", "guest's_Bader_charge_e": 0.59, "cell's_moment_μB": 3.0, "guest's_Hirshfeld_moment_μB": 1.91, "film's_strain_energy_eV": 1.68, "atoms_within_3.6_Å_of_the_guest_xyz": "O -1.36 0.62 -1.26; O 1.90 -0.33 0.76; O -0.19 -1.38 1.66; Al -1.00 -2.16 0.26; O -0.03 2.44 -0.67; Al -0.07 1.45 -2.20; Al 1.74 1.18 1.61; Al 1.61 -2.07 0.75; N 0.58 -2.59 -0.71; O 0.15 1.36 2.44; Al -0.63 -0.17 2.89; O 1.52 0.89 -2.43; Al -2.70 -0.48 -1.58; O -2.10 2.27 1.35; N -2.45 -2.22 -0.86; Al -1.66 3.00 -0.21; O -2.37 -0.13 2.56"}, "hops": [{"top_eV": 0.82, "neighbours_at_the_top_Å": "N 1.92, O 1.99, Al 2.31, Al 2.35", "next_site_eV": 0.36, "neighbours_there_Å": "N 2.08, O 2.09, O 2.27, Al 2.51", "guest_moves_Å": 1.3, "film's_largest_move_Å": 1.7, "lesser_sites_passed": 2}, {"top_eV": 0.69, "neighbours_at_the_top_Å": "N 2.04, O 2.11, O 2.26, Al 2.43, Al 2.89", "next_site_eV": 0.39, "neighbours_there_Å": "N 2.07, O 2.13, O 2.13, Al 2.34, O 2.39, Al 2.62", "guest_moves_Å": 1.5, "film's_largest_move_Å": 0.3}, {"top_eV": 1.55, "neighbours_at_the_top_Å": "O 1.81, O 1.85, Al 2.19, O 2.33", "next_site_eV": 1.01, "neighbours_there_Å": "O 1.98, O 2.02, O 2.14, N 2.29, Al 2.34, Al 2.35", "guest_moves_Å": 3.5, "film's_largest_move_Å": 0.6, "lesser_sites_passed": 6}, {"neighbours_at_the_top_Å": "O 1.96, O 2.07, O 2.17, Al 2.39", "next_site_eV": 0.38, "neighbours_there_Å": "O 1.94, O 1.96, Al 2.32, O 2.33, O 2.43", "guest_moves_Å": 3.4, "film's_largest_move_Å": 0.7, "lesser_sites_passed": 3}, {"top_eV": 1.16, "top_is": "the highest point of a pull or a band, as no saddle converged", "neighbours_at_the_top_Å": "O 1.97, O 2.09, Al 2.29, N 2.33", "next_site_eV": 0.66, "neighbours_there_Å": "O 1.91, N 1.96, Al 2.26, O 2.41", "guest_moves_Å": 1.5, "film's_largest_move_Å": 0.7}, {"top_eV": 1.42, "neighbours_at_the_top_Å": "O 1.85, O 1.96, Al 2.67", "next_site_eV": 0.47, "neighbours_there_Å": "O 2.10, N 2.13, O 2.33, O 2.34, Al 2.49", "guest_moves_Å": 3.7, "film's_largest_move_Å": 0.4, "lesser_sites_passed": 1}], "film's_bonds_changed_at_the_end": {"broken": {"Al–O": 7}, "made": {"Al–O": 8, "Al–N": 1}}, "lasting_change_in_the_film_eV": -1.12}}}, "doubts": ["Some of these results are doubtful; see the notes after them."], "notes_on_the_results": {"doubts": ["In cell 1 the guest leaves the film damaged, so a lower way probably exists, which may be a collective one.", "At the highest top in cell 2, in r²SCAN, r²SCAN+rVV10, PBEsol, HSE06 and DD-PBE0, an electron lies in the film, away from the guest.", "At the highest top in cell 2, the state in r²SCAN, r²SCAN+rVV10, HSE06 and DD-PBE0 has a moment of about 3 μB, but the structure was found with 1.", "At the highest top in cell 2, the program questions the state or energy in HSE06 and DD-PBE0 (gap_may_close)."]}, "run_times": ["further relaxations at one charge, in r²SCAN at the searches' cutoff, in our DFT code, 2 runs (113 atoms): 120 s each on one H100.", "a stretch of the search for hops, in r²SCAN at the searches' cutoff, in our DFT code, 4 runs (113 atoms): 784 to 1,241 s each on one H100.", "searches for saddles and their ends with a learned potential, and not DFT, 4 runs (113 atoms): 391 to 529 s each on one shared H100.", "saddles from proposed paths, in r²SCAN at the searches' cutoff, in our DFT code, 2 runs (113 atoms): 198 to 273 s each on one H100.", "bands that could complete a lower chain, in r²SCAN at the searches' cutoff, in our DFT code (113 atoms): 87 s on one H100.", "single points in r²SCAN, with the search for lower states, in our DFT code, 8 runs (112 to 113 atoms): 42 to 1,419 s each on 8 vCPUs (AMD EPYC, AMD EPYC 9755, Intel Xeon).", "single points in r²SCAN, then r²SCAN+rVV10, then PBEsol, with the search for lower states, in our DFT code, 5 runs (113 atoms): 152 to 493 s each on 8 vCPUs (AMD EPYC, AMD EPYC 9755, Intel Xeon).", "single points in HSE06, then DD-PBE0, with the search for lower states, in our DFT code, 5 runs (113 atoms): 31 to 40 s each on one H100.", "relaxations of the film with the guest taken out, in r²SCAN at the searches' cutoff, in our DFT code, 2 runs (112 atoms): 96 to 161 s each on 4 vCPUs (AMD EPYC 9755)."]}